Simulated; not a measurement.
{"material": "amorphous Zr₀.₇Tm₀.₃O₁.₈₅ on 4H-SiC", "family": "amorphous insulators on GaN and silicon carbide", "design": {"channel": "4H-SiC", "host": "Zr", "guest": "Tm", "share": 0.3, "nitrogen": 0}, "what": "one cell of amorphous Zr₀.₇Tm₀.₃O₁.₈₅", "formula": "Tm10Zr24O63", "method": "Quenched from the melt with the learned potential PET-MAD, which also gave the vibrations, and relaxed with its cell in r²SCAN (our DFT code). The gap with vibrations is from one snapshot, so its difference from the gap at rest is noisy. A gap is at Γ. It passes over one filled level for every 20 anions, and up to as many empty ones that are spread over fewer than ten atoms. The optical permittivity is from r²SCAN in VASP.", "check_against_measurements": {"summary": "Barriers for holes were compared with 18 photoemission values from three groups, mostly of simple oxides on GaN. A change of insulator within one group's values was 0.63 eV off, against 1.03 eV for predicting no change, but among the metal oxides alone it was hardly better than predicting no change. Barriers for electrons failed the same check (1.6 eV off, no better than no change), and oxynitrides, the interface's own dipole and the other properties are unchecked.", "properties": {"barrier for holes": {"bar": "missed, with an error in a change of 0.63 eV, where 0.5 was allowed and predicting no change gives 1.03", "least_change_taken_as_resolved": "0.65 eV"}}, "failed": {"barrier for electrons": "an error in a change of 1.63 eV, against a bar of 0.50 and 1.60 for predicting no change"}}, "known_limit": "Against 12 measured cases on GaN and SiC, ten of this method's conduction edges were within about 0.8 eV, as often high as low. MgO's was about 3 eV too low, and that of an oxide of Al and Ti 1.5 eV too high. So a change in the barrier for electrons between insulators was no better than predicting none. Where our DFT code holds a lanthanide's 4f shell in the core, it uses pslibrary's PAW files with an added f projector. That projector was set by agreement with VASP, so a repeat in VASP isn't wholly independent.", "caveats": ["The learned potential treated Tm as Lu. DFT has Tm with its 4f shell in the core, so the edges leave out any 4f levels.", "By our own rule, a cell is partly crystallised if its cations' strongest Bragg peak is over half a perfect crystal's. Glassy ones have 0.15 to 0.4 of it, and some lie between.", "The hybrid's gaps of these glasses can miss those of real films by about 2 eV either way. Silica's is 9.9 eV against a measured 8.9 (Afanas'ev and Stesmans, 2000), and MgO's barriers on GaN are 2.3 eV for holes and 0.1 for electrons, against a measured 1.2 and 2.8 (Supardan and colleagues, 2019)."], "quench_ps": 14.7, "partly_crystallised": false, "density_g_cm3": 6.338, "optical_permittivity_zz": 4.256, "gap_ev": {"r2scan": 4.296, "hse06": 5.36, "dielectric_dependent_pbe0": 5.986, "dielectric_dependent_pbe0_with_vibrations": 5.652}, "cations": {"Tm": {"anions_around": 7.1, "median_bond_angstrom": 2.262}, "Zr": {"anions_around": 6.25, "median_bond_angstrom": 2.122}}, "largest_force_left_ev_angstrom": 0.025, "structure_from_learned_potential": {"lattice_angstrom": [[10.855, 0.0, 0.0], [0.0, 10.855, 0.0], [0.0, 0.0, 10.855]], "sites_fractional": [["O", 0.6005, 0.8953, 0.167], ["Tm", 0.8933, 0.9999, 0.2866], ["Tm", 0.3808, 0.0896, 0.5332], ["Tm", 0.3741, 0.8258, 0.3817], ["O", 0.7405, 0.9627, 0.421], ["O", 0.4657, 0.272, 0.6315], ["O", 0.406, 0.9974, 0.2671], ["Zr", 0.8363, 0.3368, 0.9693], ["O", 0.471, 0.3175, 0.8812], ["Zr", 0.3464, 0.4046, 0.7068], ["O", 0.2426, 0.9454, 0.4841], ["O", 0.1956, 0.9215, 0.093], ["Tm", 0.8801, 0.4678, 0.5588], ["O", 0.2843, 0.4505, 0.2915], ["O", 0.521, 0.1726, 0.3986], ["O", 0.9795, 0.3967, 0.854], ["O", 0.8487, 0.6075, 0.7122], ["Zr", 0.0931, 0.8395, 0.4797], ["O", 0.6435, 0.0021, 0.8519], ["O", 0.2217, 0.3276, 0.8299], ["O", 0.0039, 0.1713, 0.2594], ["Tm", 0.0324, 0.7925, 0.0448], ["O", 0.2415, 0.5615, 0.7768], ["Zr", 0.9142, 0.7699, 0.7672], ["O", 0.0479, 0.3802, 0.3873], ["Zr", 0.6583, 0.798, 0.5169], ["Zr", 0.2778, 0.5937, 0.1482], ["O", 0.9844, 0.0224, 0.4745], ["O", 0.8692, 0.6977, 0.1245], ["Zr", 0.6596, 0.5679, 0.7377], ["O", 0.999, 0.8241, 0.3149], ["O", 0.8011, 0.8341, 0.9042], ["O", 0.8097, 0.4844, 0.3569], ["O", 0.6866, 0.6085, 0.5446], ["Zr", 0.0568, 0.2296, 0.7841], ["Zr", 0.6284, 0.2869, 0.5237], ["O", 0.0295, 0.913, 0.883], ["O", 0.7097, 0.3578, 0.1127], ["O", 0.7066, 0.4004, 0.6426], ["Zr", 0.3838, 0.9239, 0.0996], ["O", 0.7296, 0.1922, 0.9113], ["O", 0.5999, 0.6281, 0.9156], ["O", 0.2258, 0.7079, 0.4386], ["Zr", 0.3277, 0.2394, 0.9857], ["Zr", 0.9129, 0.6489, 0.2948], ["Zr", 0.8342, 0.0261, 0.9149], ["Zr", 0.6292, 0.573, 0.352], ["O", 0.3563, 0.7521, 0.1987], ["O", 0.9118, 0.0796, 0.7447], ["Zr", 0.1751, 0.9603, 0.7725], ["O", 0.9968, 0.6616, 0.8964], ["O", 0.433, 0.0573, 0.7291], ["O", 0.5144, 0.9323, 0.4835], ["O", 0.5426, 0.4054, 0.3893], ["O", 0.1853, 0.109, 0.9009], ["Zr", 0.5718, 0.1753, 0.8002], ["Zr", 0.599, 0.0188, 0.3039], ["O", 0.4193, 0.0807, 0.9902], ["O", 0.4497, 0.3136, 0.1276], ["O", 0.944, 0.3768, 0.1263], ["O", 0.0949, 0.5785, 0.2409], ["O", 0.612, 0.5858, 0.165], ["O", 0.2025, 0.6764, 0.0022], ["Tm", 0.0878, 0.0821, 0.076], ["Zr", 0.5747, 0.4554, 0.025], ["Zr", 0.1646, 0.5323, 0.4337], ["O", 0.9177, 0.9711, 0.0894], ["O", 0.5144, 0.699, 0.4155], ["O", 0.4016, 0.5361, 0.023], ["O", 0.0649, 0.8362, 0.6626], ["O", 0.2746, 0.2105, 0.4093], ["O", 0.5787, 0.7659, 0.6963], ["O", 0.7066, 0.437, 0.883], ["O", 0.7377, 0.1183, 0.2319], ["O", 0.998, 0.3048, 0.6225], ["O", 0.0009, 0.6198, 0.4829], ["Zr", 0.826, 0.0523, 0.5797], ["Tm", 0.6797, 0.7499, 0.0578], ["Tm", 0.0883, 0.1988, 0.4763], ["Zr", 0.4036, 0.2985, 0.3045], ["O", 0.4753, 0.8218, 0.9652], ["O", 0.8041, 0.8699, 0.6299], ["O", 0.2499, 0.4295, 0.5563], ["O", 0.3141, 0.8424, 0.7856], ["O", 0.7985, 0.2293, 0.4616], ["O", 0.1835, 0.4353, 0.0527], ["Zr", 0.5027, 0.8989, 0.7967], ["Tm", 0.3873, 0.6587, 0.8703], ["O", 0.6657, 0.1365, 0.6397], ["Tm", 0.8222, 0.2958, 0.2676], ["O", 0.753, 0.7279, 0.3549], ["Zr", 0.1051, 0.3554, 0.2067], ["Zr", 0.1169, 0.5204, 0.8997], ["O", 0.1669, 0.1161, 0.6568], ["O", 0.2221, 0.2163, 0.1441], ["O", 0.9587, 0.1797, 0.9536], ["O", 0.4734, 0.5331, 0.7282]]}, "structure_after_r2scan": {"lattice_angstrom": [[10.778, 0.116, -0.061], [0.116, 10.954, -0.001], [-0.061, -0.001, 10.847]], "sites_fractional": [["O", 0.5965, 0.8954, 0.1687], ["Tm", 0.8915, 0.0017, 0.2862], ["Tm", 0.3777, 0.0881, 0.5336], ["Tm", 0.3729, 0.8255, 0.3802], ["O", 0.7413, 0.9592, 0.4198], ["O", 0.4681, 0.2714, 0.6351], ["O", 0.4019, 0.9988, 0.2676], ["Zr", 0.8362, 0.3336, 0.9672], ["O", 0.4699, 0.3172, 0.8826], ["Zr", 0.3478, 0.4052, 0.7107], ["O", 0.2409, 0.943, 0.4856], ["O", 0.1963, 0.9227, 0.0913], ["Tm", 0.8802, 0.4727, 0.5582], ["O", 0.288, 0.4532, 0.2933], ["O", 0.5182, 0.171, 0.4027], ["O", 0.9789, 0.3963, 0.8556], ["O", 0.8489, 0.6069, 0.7139], ["Zr", 0.0918, 0.8382, 0.4803], ["O", 0.6452, 0.0007, 0.8536], ["O", 0.2218, 0.3264, 0.8309], ["O", 0.0009, 0.1725, 0.2622], ["Tm", 0.0308, 0.7951, 0.045], ["O", 0.2394, 0.5591, 0.7805], ["Zr", 0.9137, 0.7682, 0.7678], ["O", 0.0505, 0.3835, 0.3879], ["Zr", 0.6586, 0.7956, 0.515], ["Zr", 0.2795, 0.5958, 0.149], ["O", 0.9845, 0.0205, 0.4737], ["O", 0.8687, 0.7008, 0.1248], ["Zr", 0.6589, 0.5665, 0.737], ["O", 0.9964, 0.8233, 0.3143], ["O", 0.8032, 0.8332, 0.906], ["O", 0.8114, 0.4849, 0.3556], ["O", 0.6913, 0.6072, 0.5429], ["Zr", 0.0576, 0.2309, 0.7827], ["Zr", 0.6295, 0.2849, 0.5262], ["O", 0.0263, 0.9125, 0.8811], ["O", 0.7091, 0.3538, 0.1098], ["O", 0.7081, 0.4019, 0.6393], ["Zr", 0.3857, 0.925, 0.099], ["O", 0.7308, 0.1909, 0.9073], ["O", 0.6002, 0.6267, 0.9154], ["O", 0.226, 0.7076, 0.4355], ["Zr", 0.3283, 0.241, 0.9876], ["Zr", 0.9113, 0.6505, 0.2943], ["Zr", 0.8373, 0.0248, 0.9119], ["Zr", 0.6287, 0.5701, 0.3523], ["O", 0.3575, 0.753, 0.1963], ["O", 0.9171, 0.0794, 0.7411], ["Zr", 0.1713, 0.962, 0.7707], ["O", 0.9956, 0.6617, 0.899], ["O", 0.4356, 0.0559, 0.7273], ["O", 0.5143, 0.9309, 0.4823], ["O", 0.5484, 0.4012, 0.3854], ["O", 0.1842, 0.1077, 0.8998], ["Zr", 0.5707, 0.1736, 0.8003], ["Zr", 0.596, 0.0189, 0.3055], ["O", 0.4192, 0.082, 0.9927], ["O", 0.4488, 0.3143, 0.1286], ["O", 0.9434, 0.3763, 0.1257], ["O", 0.0944, 0.5776, 0.2403], ["O", 0.6149, 0.5844, 0.1646], ["O", 0.2015, 0.6766, 0.003], ["Tm", 0.0891, 0.0854, 0.078], ["Zr", 0.5744, 0.455, 0.0234], ["Zr", 0.1669, 0.534, 0.4337], ["O", 0.9188, 0.9752, 0.0887], ["O", 0.5133, 0.6963, 0.4179], ["O", 0.4023, 0.5391, 0.0232], ["O", 0.0652, 0.8331, 0.6629], ["O", 0.2723, 0.2133, 0.41], ["O", 0.58, 0.7638, 0.696], ["O", 0.7045, 0.4339, 0.8804], ["O", 0.7319, 0.1194, 0.2349], ["O", 0.9997, 0.3083, 0.6221], ["O", 0.0011, 0.6225, 0.4825], ["Zr", 0.826, 0.0482, 0.5789], ["Tm", 0.6762, 0.749, 0.0563], ["Tm", 0.0845, 0.1994, 0.474], ["Zr", 0.4024, 0.2972, 0.305], ["O", 0.48, 0.8229, 0.9642], ["O", 0.8023, 0.869, 0.6314], ["O", 0.2559, 0.4336, 0.5567], ["O", 0.3137, 0.8463, 0.7876], ["O", 0.8002, 0.2254, 0.4622], ["O", 0.1861, 0.4372, 0.0547], ["Zr", 0.506, 0.8986, 0.7959], ["Tm", 0.3853, 0.6619, 0.8693], ["O", 0.6684, 0.1355, 0.6414], ["Tm", 0.8208, 0.2956, 0.2681], ["O", 0.7491, 0.7261, 0.3532], ["Zr", 0.1052, 0.3607, 0.2072], ["Zr", 0.1145, 0.5192, 0.9017], ["O", 0.169, 0.1168, 0.6542], ["O", 0.2213, 0.2197, 0.1459], ["O", 0.9595, 0.1793, 0.9513], ["O", 0.4721, 0.5342, 0.7284]]}, "run_times": ["r²SCAN and HSE06 on the channel's crystal in our DFT code (8 atoms): 8 s on 16 vCPUs (Intel Xeon).", "melt, quench and vibrations of the glass with PET-MAD, 6 runs (97 atoms): 1,408 to 1,802 s each on 4 vCPUs (AMD EPYC).", "r²SCAN relaxation of the glass in our DFT code, 6 runs (97 atoms): 163 to 649 s each on 16 vCPUs (Intel Xeon).", "levels of the glass in our DFT code, once with HSE06 and twice with dielectric-dependent PBE0, 6 runs (97 atoms): 340 to 589 s each on 16 vCPUs (Intel Xeon).", "melt and quench of the insulator on the channel with PET-MAD, 10 runs (274 atoms): 843 to 2,779 s each on 16 vCPUs (AMD EPYC, Intel Xeon).", "r²SCAN relaxation of the stack in our DFT code, 10 runs (370 atoms): 366 to 692 s each on 16 vCPUs (Intel Xeon)."]}